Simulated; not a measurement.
{"formula": "SrCaGa4O8", "space_group": "Imm2", "property": "shifts of the vibrations at Γ with pressure", "method": {"name": "harmonic modes at Γ, from force constants by perturbation theory in r²SCAN, in cells with 2% less and more volume, with the shape and atoms relaxed", "program": "The DFT code, with our own scripts for the modes and their slopes", "known_error": "In our tests on 14 insulators without moments, half of 62 measured slopes, all under 10 cm⁻¹ per GPa, were met within 0.4, and nine in ten within 1.1."}, "notes": ["A Grüneisen parameter is −d ln ν/d ln V, and a slope is that times the frequency over the bulk modulus, both at zero pressure and 0 K.", "In our tests, two codes' Grüneisen parameters differed by up to 0.15 for lines above 170 cm⁻¹, and mostly by up to 0.4 for those from 90 to 150, and none under 90 was compared. For a line near 90 cm⁻¹ that pressure softens fast, they were −5.9 and −4.4.", "Polar modes are taken at their transverse frequencies.", "The remaining notes are on the crystal's structure and ground state.", "The gap in r²SCAN is typically 20 to 30% too narrow, by our tests."], "structure": {"cell": {"a": 8.07, "b": 9.107, "c": 5.145}, "sites": [["Sr", "2a", 0, 0, 0], ["Ca", "2b", 0, 0.5, 0.4374], ["Ga", "8e", 0.2124, 0.333, 0.9683], ["O", "4c", 0.1871, 0, 0.5943], ["O", "4d", 0, 0.3252, 0.0955], ["O", "8e", 0.2104, 0.3398, 0.6103]], "relaxed_in": "r²SCAN", "starting_structure": "a calculated one, made by putting other elements into a structure from the Materials Project or the Crystallography Open Database and relaxing it with the learned potential PET-OMat"}, "values": {"highest_mode_slope_cm-1_per_GPa": 4.4, "highest_mode_gruneisen_parameter": 0.51, "least_gruneisen_parameter_of_modes_from_50_cm-1": -0.8, "modes": [{"frequency_cm-1": 65, "symmetry": "B2", "allowed_in": "Raman and infrared", "gruneisen_parameter": 5.7, "slope_cm-1_per_GPa": 4.0, "kinetic_energy_and_motion": "Sr 63%, O 22%"}, {"frequency_cm-1": 96, "symmetry": "B1", "allowed_in": "Raman and infrared", "gruneisen_parameter": 4.6, "slope_cm-1_per_GPa": 4.8, "kinetic_energy_and_motion": "Sr 74%"}, {"frequency_cm-1": 104, "symmetry": "A1", "allowed_in": "Raman and infrared", "gruneisen_parameter": 2.2, "slope_cm-1_per_GPa": 2.5, "kinetic_energy_and_motion": "Sr 82%"}, {"frequency_cm-1": 128, "symmetry": "A2", "allowed_in": "Raman", "gruneisen_parameter": -0.8, "slope_cm-1_per_GPa": -1.1, "kinetic_energy_and_motion": "Ga 84%, O 16%"}, {"frequency_cm-1": 128, "symmetry": "B1", "allowed_in": "Raman and infrared", "gruneisen_parameter": 0.7, "slope_cm-1_per_GPa": 1.0, "kinetic_energy_and_motion": "O 55%, Ca 33%"}, {"frequency_cm-1": 135, "symmetry": "A1", "allowed_in": "Raman and infrared", "gruneisen_parameter": 0.1, "slope_cm-1_per_GPa": 0.2, "kinetic_energy_and_motion": "O 66%, Ga 19%"}, {"frequency_cm-1": 139, "symmetry": "A2", "allowed_in": "Raman", "gruneisen_parameter": -0.1, "slope_cm-1_per_GPa": -0.2, "kinetic_energy_and_motion": "Ga 87%"}, {"frequency_cm-1": 148, "symmetry": "B2", "allowed_in": "Raman and infrared", "gruneisen_parameter": 1.5, "slope_cm-1_per_GPa": 2.4, "kinetic_energy_and_motion": "O 48%, Ga 31%"}, {"frequency_cm-1": 161, "symmetry": "B2", "allowed_in": "Raman and infrared", "gruneisen_parameter": 0.3, "slope_cm-1_per_GPa": 0.6, "kinetic_energy_and_motion": "O 71%, Ga 23%"}, {"frequency_cm-1": 177, "symmetry": "A2", "allowed_in": "Raman", "gruneisen_parameter": -0.19, "slope_cm-1_per_GPa": -0.4, "kinetic_energy_and_motion": "Ga 73%, O 27%"}, {"frequency_cm-1": 192, "symmetry": "B1", "allowed_in": "Raman and infrared", "gruneisen_parameter": 0.93, "slope_cm-1_per_GPa": 1.9, "kinetic_energy_and_motion": "Ga 49%, O 39%"}, {"frequency_cm-1": 210, "symmetry": "A1", "allowed_in": "Raman and infrared", "gruneisen_parameter": 1.0, "slope_cm-1_per_GPa": 2.3, "kinetic_energy_and_motion": "O 36%, Ca 33%, Ga 31%"}, {"frequency_cm-1": 224, "symmetry": "B2", "allowed_in": "Raman and infrared", "gruneisen_parameter": 1.76, "slope_cm-1_per_GPa": 4.3, "kinetic_energy_and_motion": "Ca 44%, Ga 38%, O 18%"}, {"frequency_cm-1": 225, "symmetry": "A2", "allowed_in": "Raman", "gruneisen_parameter": 1.13, "slope_cm-1_per_GPa": 2.8, "kinetic_energy_and_motion": "O 85%, Ga 15%"}, {"frequency_cm-1": 240, "symmetry": "A1", "allowed_in": "Raman and infrared", "gruneisen_parameter": 0.6, "slope_cm-1_per_GPa": 1.6, "kinetic_energy_and_motion": "O 58%, Ga 42%"}, {"frequency_cm-1": 241, "symmetry": "B1", "allowed_in": "Raman and infrared", "gruneisen_parameter": 1.01, "slope_cm-1_per_GPa": 2.7, "kinetic_energy_and_motion": "O 39%, Ga 35%, Ca 26%"}, {"frequency_cm-1": 263, "symmetry": "B2", "allowed_in": "Raman and infrared", "gruneisen_parameter": 1.58, "slope_cm-1_per_GPa": 4.5, "kinetic_energy_and_motion": "Ga 57%, Ca 26%, O 18%"}, {"frequency_cm-1": 267, "symmetry": "B1", "allowed_in": "Raman and infrared", "gruneisen_parameter": 0.09, "slope_cm-1_per_GPa": 0.3, "kinetic_energy_and_motion": "Ga 61%, O 31%"}, {"frequency_cm-1": 270, "symmetry": "A1", "allowed_in": "Raman and infrared", "gruneisen_parameter": 1.14, "slope_cm-1_per_GPa": 3.4, "kinetic_energy_and_motion": "Ca 37%, O 33%, Ga 30%"}, {"frequency_cm-1": 294, "symmetry": "A1", "allowed_in": "Raman and infrared", "gruneisen_parameter": 0.7, "slope_cm-1_per_GPa": 2.2, "kinetic_energy_and_motion": "O 52%, Ga 41%"}, {"frequency_cm-1": 319, "symmetry": "B1", "allowed_in": "Raman and infrared", "gruneisen_parameter": 1.2, "slope_cm-1_per_GPa": 4.2, "kinetic_energy_and_motion": "O 53%, Ga 30%"}, {"frequency_cm-1": 341, "symmetry": "A1", "allowed_in": "Raman and infrared", "gruneisen_parameter": 0.66, "slope_cm-1_per_GPa": 2.5, "kinetic_energy_and_motion": "O 82%, Ga 17%"}, {"frequency_cm-1": 350, "symmetry": "B2", "allowed_in": "Raman and infrared", "gruneisen_parameter": 0.67, "slope_cm-1_per_GPa": 2.5, "kinetic_energy_and_motion": "O 75%, Ga 16%"}, {"frequency_cm-1": 421, "symmetry": "A1", "allowed_in": "Raman and infrared", "gruneisen_parameter": 0.82, "slope_cm-1_per_GPa": 3.7, "kinetic_energy_and_motion": "O 75%, Ga 25%"}, {"frequency_cm-1": 427, "symmetry": "B2", "allowed_in": "Raman and infrared", "gruneisen_parameter": 0.82, "slope_cm-1_per_GPa": 3.8, "kinetic_energy_and_motion": "O 59%, Ga 41%"}, {"frequency_cm-1": 498, "symmetry": "A2", "allowed_in": "Raman", "gruneisen_parameter": 1.41, "slope_cm-1_per_GPa": 7.7, "kinetic_energy_and_motion": "O 89%; stretches Ga–O"}, {"frequency_cm-1": 524, "symmetry": "B1", "allowed_in": "Raman and infrared", "gruneisen_parameter": 0.83, "slope_cm-1_per_GPa": 4.7, "kinetic_energy_and_motion": "O 79%, Ga 21%; stretches Ga–O"}, {"frequency_cm-1": 539, "symmetry": "A1", "allowed_in": "Raman and infrared", "gruneisen_parameter": 1.33, "slope_cm-1_per_GPa": 7.8, "kinetic_energy_and_motion": "O 95%; stretches Ga–O"}, {"frequency_cm-1": 551, "symmetry": "B2", "allowed_in": "Raman and infrared", "gruneisen_parameter": 1.2, "slope_cm-1_per_GPa": 7.2, "kinetic_energy_and_motion": "O 80%, Ga 20%; stretches Ga–O"}, {"frequency_cm-1": 555, "symmetry": "A1", "allowed_in": "Raman and infrared", "gruneisen_parameter": 0.92, "slope_cm-1_per_GPa": 5.6, "kinetic_energy_and_motion": "O 81%, Ga 19%; stretches Ga–O"}, {"frequency_cm-1": 572, "symmetry": "B1", "allowed_in": "Raman and infrared", "gruneisen_parameter": 1.11, "slope_cm-1_per_GPa": 6.9, "kinetic_energy_and_motion": "O 80%, Ga 20%; stretches Ga–O"}, {"frequency_cm-1": 644, "symmetry": "A2", "allowed_in": "Raman", "gruneisen_parameter": 0.62, "slope_cm-1_per_GPa": 4.3, "kinetic_energy_and_motion": "O 88%; stretches Ga–O"}, {"frequency_cm-1": 648, "symmetry": "B2", "allowed_in": "Raman and infrared", "gruneisen_parameter": 0.65, "slope_cm-1_per_GPa": 4.6, "kinetic_energy_and_motion": "O 89%; stretches Ga–O"}, {"frequency_cm-1": 659, "symmetry": "A2", "allowed_in": "Raman", "gruneisen_parameter": 0.66, "slope_cm-1_per_GPa": 4.7, "kinetic_energy_and_motion": "O 87%; stretches Ga–O"}, {"frequency_cm-1": 669, "symmetry": "B1", "allowed_in": "Raman and infrared", "gruneisen_parameter": 0.59, "slope_cm-1_per_GPa": 4.3, "kinetic_energy_and_motion": "O 93%; stretches Ga–O"}, {"frequency_cm-1": 675, "symmetry": "A1", "allowed_in": "Raman and infrared", "gruneisen_parameter": 0.74, "slope_cm-1_per_GPa": 5.5, "kinetic_energy_and_motion": "O 90%; stretches Ga–O"}, {"frequency_cm-1": 697, "symmetry": "B2", "allowed_in": "Raman and infrared", "gruneisen_parameter": 0.47, "slope_cm-1_per_GPa": 3.6, "kinetic_energy_and_motion": "O 97%; stretches Ga–O"}, {"frequency_cm-1": 787, "symmetry": "B1", "allowed_in": "Raman and infrared", "gruneisen_parameter": 0.51, "slope_cm-1_per_GPa": 4.4, "kinetic_energy_and_motion": "O 95%; stretches Ga–O"}, {"frequency_cm-1": 794, "symmetry": "A2", "allowed_in": "Raman", "gruneisen_parameter": 0.51, "slope_cm-1_per_GPa": 4.4, "kinetic_energy_and_motion": "O 94%; stretches Ga–O"}], "bulk_modulus_GPa": 92, "percent_change_of_axes_for_1_percent_of_volume": {"a": 0.42, "b": 0.27, "c": 0.31}}, "ground_state": {"method": "r²SCAN", "program": "dft", "energy_above_hull_meV_per_atom": 12, "magnetic_order": "none"}, "notes_on_the_results": {"notes": ["A separate calculation of its harmonic spectrum, by frozen waves, found no imaginary mode at its own wavevectors."]}, "run_times": {"this_property": ["r²SCAN relaxation in a fixed cell, 6 runs (14 atoms, 256 k-points): from 15 s (1 step) to 24 s (4 steps) on 16 vCPUs (AMD EPYC), summing to 1.9 min.", "r²SCAN DFPT Γ-point phonons with their ground state, 3 runs (14 atoms, 45 k-points): 20 to 42 s each on 16 vCPUs (Intel Xeon), summing to 95 s.", "Together these used 56 vCPU-minutes."]}}